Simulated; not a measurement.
{"material": "amorphous SiO₂/largely crystalline HfO₂ with an oxide layer of 50% Mg and 50% Sr, at 10.9×10¹⁴ cations/cm²", "family": "thinner and thicker dipole layers between amorphous silica and largely crystalline hafnia", "design": {"dopant": "Mg", "codopant": "Sr", "share": 50, "cations": 12}, "added_cations_1e14_per_cm2": {"Mg": 5.44, "Sr": 5.44}, "method": "Learned potentials made this structure. NEP89 quenched the two films, and PET-MAD relaxed them, and then, with every mass set to 25 u, melted the middle of the stack at 5000 K, held it at 3200 K for 4.5 ps, cooled it to 1400 K in 9 ps and then to 100 K, and relaxed it. r²SCAN at 500 eV (PAW, Γ point, dipole correction) then relaxed it for up to 12 steps, towards 0.12 eV/Å. Atoms tagged 0 stayed where the potentials put them, and those tagged 2 moved as one body. The undoped stacks' and crystalline oxides' values were calculated beforehand in the DFT code, with the same PAW files. A threshold shift is the vacuum step of a blank, which is the same stack with a layer of HfO₂, less this stack's. The blank's layer has as many cations as this one. What HSE06 adds to the blank is taken from a blank with eight. No cell was tested for whether bonds still join the silica to the hafnia.", "check_against_measurements": "At this dose the method failed its check. With La, Al and Y, mean shifts from the blank were 0.37 V off, where predicting no shift gives 0.29, though the three came out in the measured order. From the stack with no layer, which wasn't the check's zero, they were 0.20 V off. The measured values were interpolated or scaled from other doses, and the other elements and quantities are unchecked at this one. Measured with Mg alone, in other stacks: −0.2 V (Ritzenthaler et al., ICICDT 2015) and −0.5 V (Sato et al., VLSI Symposium 2008), both at unknown doses. Measured with Sr alone, in other stacks: the most negative of five caps of unknown dose (Kirsch et al., Applied Physics Letters, 2008), whose shifts were 0.25 to 0.6 V in size (Sivasubramani et al., VLSI Symposium 2007).", "limits": "There is no silicon channel, gate metal or fixed charge, and the layer was put at the interface by hand. The potentials have no explicit long-range electrostatics. PET-MAD's energies favour large dipoles more than r²SCAN's do, so it probably exaggerates differences between layers. The slab's free faces can set its gap. The melt's height is fixed by an assumed volume for each oxide, which the added thickness mostly repeats.", "note": "This is one small glass. Its step scatters from glass to glass by 0.6 to 1.2 V, depending on the layer, so only the mean of many is a prediction. A state's shares are as the DFT code divides it among the atoms, and another division would give other shares.", "zero_of_the_shifts": "The blank only adds HfO₂ to HfO₂, which should shift nothing, yet its vacuum step lies 0.41 ± 0.05 V from that of the stack with no layer, for an unknown cause. So the zero of these shifts is unsure by about that much, and those from the blank were mostly more negative than the measured ones.", "threshold_shift_of_all_cells_V": {"mean": -1.234, "standard_error": 0.091, "cells": 128, "mean_from_the_stack_with_no_layer": -0.824}, "r2SCAN": {"vacuum_step_hafnia_less_silica_eV": 0.002, "slab_gap_eV": 4.011, "highest_filled_state_shares": {"O": 0.94, "Si": 0.0, "Hf": 0.04, "Mg": 0.0, "Sr": 0.01}, "lowest_empty_state_shares": {"O": 0.68, "Si": 0.16, "Hf": 0.04, "Mg": 0.05, "Sr": 0.07}, "threshold_shift_V": -1.729, "largest_force_left_eV_per_angstrom": 0.073, "dopants": {"Mg": {"effective_coordination_number": 4.1, "oxygen_bond_angstrom": 1.991, "share_of_its_oxygens_on_Si": 0.41, "share_of_its_oxygens_on_Hf": 0.64}, "Sr": {"effective_coordination_number": 5.14, "oxygen_bond_angstrom": 2.532, "share_of_its_oxygens_on_Si": 0.68, "share_of_its_oxygens_on_Hf": 0.4}}, "Si_O_Si_bridges": 40, "oxygens_on_one_Si": 16, "O_O_bonds": 0}, "structure_from_the_learned_potentials": {"cell_angstrom": [10.5, 10.5, 30.0], "elements": "O O O Si O Si Si Si Si O O O Si O O Si O O Si O Si O O Si O Si O Si O Si O O O O O Si O O Si O Si O O O O O O Si O O O O O O O Si O Si Si Si Si O Si O O O O O Si O O O O Hf O Hf Hf O O O O O O O O O Hf Hf O O O Hf O Hf O O O O Hf O Hf O O O Hf O Hf Hf O O O O Hf Hf Hf O Hf Hf O Hf O O O Hf Hf Hf O O O Hf O Hf O O O O O O O O Hf O O O O Mg Sr Sr Mg Mg O O O O O O Sr Sr Sr Mg O O O O Mg Sr O Mg", "tags": "101001111001011111000011000010001111110101010010000100011110101101010100221221221222211121211122222122112111212212211112111122121221112121111222111111111111111111111111", "positions_angstrom": [[3.043, 5.552, 10.308], [8.64, 5.703, 7.745], [2.016, 9.713, 9.285], [5.654, 4.928, 6.935], [6.681, 10.021, 9.044], [5.354, 0.327, 8.796], [9.698, 8.452, 15.649], [3.087, 6.873, 11.317], [1.723, 4.884, 9.502], [6.353, 4.644, 8.381], [8.553, 8.902, 7.626], [8.828, 1.671, 11.774], [1.719, 0.686, 8.726], [8.208, 9.581, 12.261], [5.73, 9.252, 11.552], [9.247, 0.077, 11.48], [4.726, 0.792, 10.208], [4.201, 6.613, 12.504], [2.967, 1.622, 6.157], [2.766, 3.223, 5.846], [8.082, 9.222, 9.124], [2.188, 3.916, 8.214], [7.72, 8.021, 10.163], [1.67, 0.74, 11.683], [8.873, 7.211, 5.598], [7.969, 4.474, 8.592], [9.904, 9.843, 5.586], [2.728, 4.519, 6.799], [9.234, 3.863, 13.065], [0.227, 0.651, 6.127], [0.451, 7.987, 6.967], [4.494, 1.259, 5.663], [0.305, 10.347, 11.891], [9.133, 10.215, 9.894], [8.243, 4.413, 10.147], [3.275, 8.773, 9.015], [1.558, 1.442, 10.164], [1.648, 7.036, 12.014], [8.563, 2.838, 6.204], [3.06, 10.365, 11.924], [8.208, 5.837, 6.174], [6.755, 3.135, 12.888], [2.876, 1.287, 7.751], [5.32, 0.989, 12.757], [8.455, 3.114, 7.818], [5.592, 3.574, 6.07], [10.234, 7.015, 14.955], [9.53, 8.482, 6.413], [0.432, 0.506, 7.742], [6.58, 5.996, 6.127], [1.726, 0.815, 5.464], [4.398, 9.62, 8.228], [4.114, 5.325, 7.061], [0.811, 6.047, 8.753], [7.326, 1.817, 5.788], [7.146, 8.414, 11.687], [2.88, 7.298, 14.682], [4.69, 10.5, 11.647], [4.429, 7.331, 14.047], [1.43, 6.865, 7.501], [5.177, 2.587, 13.19], [1.761, 5.754, 6.35], [8.29, 2.563, 13.168], [0.998, 4.117, 10.702], [8.563, 4.352, 5.518], [1.62, 1.912, 12.774], [5.712, 1.647, 7.902], [3.688, 8.08, 10.417], [5.797, 2.002, 6.331], [7.046, 7.052, 12.49], [2.737, 7.598, 8.132], [9.898, 2.016, 5.823], [8.223, 3.069, 22.722], [9.697, 10.068, 24.107], [3.727, 8.337, 17.423], [9.698, 3.068, 24.107], [1.859, 8.318, 23.004], [7.085, 10.09, 18.75], [0.493, 4.816, 24.474], [2.972, 6.568, 22.719], [8.18, 8.554, 15.146], [5.694, 6.57, 22.525], [8.552, 1.32, 24.535], [3.3, 4.818, 24.533], [8.221, 6.572, 22.723], [4.018, 2.834, 19.105], [5.557, 3.223, 20.383], [1.315, 6.441, 13.906], [0.492, 8.319, 24.477], [6.277, 7.501, 18.365], [5.692, 10.069, 22.526], [5.198, 9.509, 18.208], [4.397, 5.05, 20.426], [0.133, 6.458, 20.378], [0.446, 3.068, 22.519], [5.741, 1.318, 24.482], [2.975, 3.069, 22.718], [8.552, 8.321, 24.536], [4.446, 3.067, 24.109], [9.302, 2.86, 18.749], [7.11, 1.32, 23.011], [3.299, 1.319, 24.532], [7.067, 8.109, 20.862], [1.503, 3.176, 18.826], [7.111, 4.82, 23.009], [9.68, 8.342, 20.436], [5.704, 6.777, 20.312], [0.32, 10.042, 20.44], [0.443, 10.067, 22.52], [5.174, 0.106, 16.631], [0.444, 6.569, 22.52], [8.553, 4.821, 24.534], [8.335, 8.397, 18.918], [7.108, 8.32, 23.012], [1.862, 4.817, 23.004], [1.707, 1.287, 20.755], [2.838, 4.744, 19.161], [2.556, 1.355, 18.776], [9.629, 8.37, 17.284], [4.443, 10.068, 24.11], [1.644, 8.396, 20.954], [9.52, 10.371, 18.811], [1.598, 4.741, 20.938], [8.16, 4.566, 18.796], [1.86, 1.319, 23.003], [9.697, 6.569, 24.106], [9.605, 4.695, 20.54], [5.741, 4.818, 24.479], [7.444, 4.855, 16.998], [4.444, 6.567, 24.109], [5.696, 3.068, 22.525], [8.097, 1.285, 19.431], [1.814, 1.148, 16.902], [9.58, 1.322, 20.84], [3.299, 8.318, 24.531], [4.297, 8.141, 20.152], [0.492, 1.32, 24.474], [4.177, 0.232, 19.425], [0.313, 9.632, 15.435], [8.959, 6.436, 18.974], [0.199, 3.051, 20.405], [2.971, 10.069, 22.719], [8.221, 10.07, 22.722], [5.74, 8.318, 24.484], [6.755, 1.517, 20.935], [2.33, 3.674, 12.299], [0.531, 2.362, 14.935], [5.386, 3.365, 16.818], [9.694, 3.651, 11.165], [2.561, 8.147, 19.113], [6.888, 4.851, 20.537], [4.809, 8.874, 14.056], [1.586, 6.421, 18.98], [6.761, 2.863, 18.803], [4.835, 2.567, 14.718], [1.606, 9.916, 18.844], [6.048, 5.097, 11.308], [3.054, 9.829, 15.515], [6.692, 10.36, 14.734], [4.796, 6.747, 16.929], [1.574, 4.554, 13.9], [4.289, 3.479, 12.188], [5.334, 6.426, 15.03], [8.495, 1.675, 14.462], [4.294, 9.82, 21.11], [7.756, 6.13, 14.815], [3.947, 5.194, 17.601], [0.355, 10.152, 17.347]]}, "structure_after_r2SCAN": {"cell_angstrom": [10.5, 10.5, 30.0], "elements": "O O O Si O Si Si Si Si O O O Si O O Si O O Si O Si O O Si O Si O Si O Si O O O O O Si O O Si O Si O O O O O O Si O O O O O O O Si O Si Si Si Si O Si O O O O O Si O O O O Hf O Hf Hf O O O O O O O O O Hf Hf O O O Hf O Hf O O O O Hf O Hf O O O Hf O Hf Hf O O O O Hf Hf Hf O Hf Hf O Hf O O O Hf Hf Hf O O O Hf O Hf O O O O O O O O Hf O O O O Mg Sr Sr Mg Mg O O O O O O Sr Sr Sr Mg O O O O Mg Sr O Mg", "tags": "101001111001011111000011000010001111110101010010000100011110101101010100221221221222211121211122222122112111212212211112111122121221112121111222111111111111111111111111", "positions_angstrom": [[3.064, 5.581, 10.238], [8.64, 5.703, 7.745], [2.039, 9.715, 9.26], [5.654, 4.928, 6.935], [6.681, 10.021, 9.044], [5.349, 0.313, 8.781], [9.652, 8.483, 15.475], [3.082, 6.896, 11.25], [1.735, 4.892, 9.492], [6.353, 4.644, 8.381], [8.553, 8.902, 7.626], [8.83, 1.65, 11.739], [1.719, 0.686, 8.726], [8.226, 9.55, 12.218], [5.758, 9.247, 11.493], [9.256, 0.063, 11.459], [4.673, 0.731, 10.18], [4.185, 6.608, 12.43], [2.967, 1.622, 6.157], [2.766, 3.223, 5.846], [8.082, 9.222, 9.124], [2.188, 3.916, 8.214], [7.729, 7.999, 10.125], [1.669, 0.739, 11.683], [8.873, 7.211, 5.598], [7.969, 4.474, 8.592], [9.904, 9.843, 5.586], [2.728, 4.519, 6.799], [9.25, 3.829, 13.046], [0.227, 0.651, 6.127], [0.451, 7.987, 6.967], [4.494, 1.259, 5.663], [0.311, 10.34, 11.872], [9.142, 10.214, 9.87], [8.259, 4.421, 10.14], [3.3, 8.786, 8.977], [1.551, 1.437, 10.159], [1.631, 7.079, 11.91], [8.563, 2.838, 6.204], [3.045, 10.349, 11.927], [8.208, 5.837, 6.174], [6.757, 3.142, 12.752], [2.876, 1.287, 7.751], [5.332, 0.993, 12.687], [8.455, 3.114, 7.818], [5.592, 3.574, 6.07], [10.187, 7.022, 14.827], [9.53, 8.482, 6.413], [0.432, 0.506, 7.742], [6.58, 5.996, 6.127], [1.726, 0.815, 5.464], [4.414, 9.615, 8.158], [4.114, 5.325, 7.061], [0.811, 6.047, 8.753], [7.326, 1.817, 5.788], [7.156, 8.399, 11.647], [2.847, 7.354, 14.56], [4.679, 10.453, 11.638], [4.396, 7.384, 13.94], [1.43, 6.865, 7.501], [5.179, 2.606, 13.048], [1.761, 5.754, 6.35], [8.267, 2.552, 13.11], [1.02, 4.122, 10.691], [8.563, 4.352, 5.518], [1.63, 1.919, 12.761], [5.712, 1.647, 7.902], [3.724, 8.105, 10.378], [5.797, 2.002, 6.331], [7.028, 7.023, 12.413], [2.737, 7.598, 8.132], [9.898, 2.016, 5.823], [8.127, 3.201, 22.499], [9.601, 10.2, 23.884], [3.642, 8.453, 17.23], [9.603, 3.2, 23.884], [1.764, 8.45, 22.781], [7.007, 10.219, 18.468], [0.397, 4.948, 24.252], [2.877, 6.7, 22.496], [8.139, 8.572, 14.958], [5.598, 6.702, 22.302], [8.456, 1.452, 24.312], [3.204, 4.95, 24.31], [8.125, 6.704, 22.5], [3.924, 2.952, 18.915], [5.474, 3.357, 20.177], [1.288, 6.488, 13.807], [0.396, 8.451, 24.255], [6.18, 7.599, 18.166], [5.597, 10.201, 22.303], [5.101, 9.634, 18.016], [4.32, 5.199, 20.157], [0.054, 6.588, 20.161], [0.35, 3.2, 22.296], [5.645, 1.45, 24.259], [2.879, 3.201, 22.496], [8.456, 8.453, 24.313], [4.351, 3.199, 23.886], [9.22, 2.972, 18.54], [7.014, 1.452, 22.788], [3.203, 1.451, 24.309], [6.991, 8.249, 20.632], [1.407, 3.288, 18.584], [7.016, 4.951, 22.786], [9.596, 8.47, 20.224], [5.612, 6.907, 20.118], [0.232, 10.164, 20.222], [0.348, 10.199, 22.297], [5.026, 0.232, 16.442], [0.348, 6.701, 22.297], [8.457, 4.953, 24.312], [8.241, 8.508, 18.734], [7.012, 8.452, 22.789], [1.766, 4.949, 22.781], [1.612, 1.421, 20.522], [2.737, 4.854, 18.929], [2.468, 1.477, 18.558], [9.566, 8.466, 17.103], [4.348, 10.2, 23.887], [1.551, 8.515, 20.726], [9.437, 10.494, 18.599], [1.516, 4.858, 20.708], [8.089, 4.68, 18.628], [1.765, 1.451, 22.78], [9.601, 6.701, 23.884], [9.525, 4.814, 20.325], [5.645, 4.95, 24.256], [7.404, 4.937, 16.812], [4.348, 6.699, 23.886], [5.6, 3.2, 22.302], [8.008, 1.406, 19.22], [1.714, 1.25, 16.678], [9.478, 1.445, 20.63], [3.203, 8.45, 24.308], [4.22, 8.284, 19.951], [0.396, 1.451, 24.252], [4.089, 0.365, 19.221], [0.277, 9.64, 15.224], [8.876, 6.56, 18.773], [0.114, 3.166, 20.187], [2.876, 10.201, 22.497], [8.125, 10.202, 22.5], [5.644, 8.45, 24.262], [6.646, 1.626, 20.704], [2.362, 3.664, 12.267], [0.475, 2.535, 14.891], [5.307, 3.502, 16.636], [9.717, 3.671, 11.162], [2.477, 8.268, 18.91], [6.805, 4.983, 20.357], [4.749, 8.935, 13.882], [1.501, 6.541, 18.759], [6.677, 3.005, 18.611], [4.777, 2.679, 14.554], [1.526, 10.041, 18.628], [6.013, 5.11, 11.208], [2.958, 9.934, 15.304], [6.65, 10.386, 14.675], [4.715, 6.853, 16.793], [1.578, 4.612, 13.803], [4.298, 3.454, 12.0], [5.313, 6.512, 14.925], [8.409, 1.687, 14.422], [4.203, 9.962, 20.905], [7.724, 6.156, 14.712], [3.806, 5.283, 17.341], [0.266, 10.234, 17.134]]}, "run_times": ["melt and quench of 2 cells with the learned potential PET-MAD, 64 runs (168 atoms): 3,238 to 5,884 s each on 4 vCPUs (AMD EPYC, Intel Xeon).", "r²SCAN relaxation, 128 runs (168 atoms): 125 to 979 s each on 16 vCPUs (AMD EPYC, Intel Xeon).", "HSE06 single point, 4 runs (168 atoms): 448 to 914 s each on 16 vCPUs (AMD EPYC, Intel Xeon)."]}